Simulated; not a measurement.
{"formula": "CoRh4Al5", "space_group": "P4/mmm", "property": "relaxed structure and formation energy", "method": {"name": "r²SCAN", "program": "dft", "known_error": "On magnetic metals in our tests, it missed measured formation enthalpies by 0.08 eV per atom and volumes by 2% on average. Its competing phases and elements may have used any of our builds. Put on one zero, their energies agreed within 0.13 meV per atom in nine of ten, but about one magnetic run in fifty ended in another state."}, "notes": ["A learned potential took the relaxation's first steps, and DFT finished it. No distortion of lower symmetry was looked for, except any that an order of spins or orbitals brings, so the crystal may be unstable against one.", "The hull is built from a list of measured and predicted phases of these elements, in the same method. Most of those were relaxed by a learned potential and then loosely by DFT, which in a few left the potential's cell as it was.", "In our tests the cohesive energies of 22 transition metals missed by 0.4 eV per atom on average, and a compound carries its elements' errors in proportion.", "The states at the Fermi level are averaged over about 0.1 eV.", "A label such as Rh1 counts that element's sites, in the structure's order.", "The formation energy is relative to ferromagnetic fcc Co (lower in r²SCAN than its usual form), fcc Rh and fcc Al.", "Our list of phases has no other structure of this formula, so none was compared.", "r²SCAN puts the magnetic metals Cr, Fe and Co too low in energy beside many of their compounds, so one that has been made can seem unstable, most of all where that element is among its competing phases. In our tests, the formation energies of CoSb, Co₂P, Zr₂Co, HfCo₂, FeGe, FeSi and Cr₃Si lay about 0.1 to 0.2 eV per atom above measured ones, but those of Pt's alloys with Cr or Fe (CrPt₃, FePt, FePt₃ and Fe₃Pt) lay about as far below.", "r²SCAN can give a metal moments that are too large, or that the real one lacks, and can choose the wrong order."], "caution": "Some of these results are doubtful; see the notes after them.", "values": {"formation_energy_eV_per_atom": -1.038, "energy_above_hull_meV_per_atom": 2, "cohesive_energy_eV_per_atom": 5.48, "band_gap_eV": 0.0, "states_at_fermi_level_per_eV_per_atom": 0.21, "unenhanced_sommerfeld_coefficient_mJ_per_K2_per_mol_of_atoms": 0.5, "density_g_per_cm3": 7.82, "volume_Å3_per_atom": 12.86, "magnetic_order": "ferromagnetic", "kind_of_order_is_decided_in_this_method": false, "net_moment_μB_per_formula_unit": 0.52, "dimensions_of_bonding": 3, "is_polar": false, "nearest_neighbours_Å": {"Co–Al": 2.49, "Rh–Al": 2.56}, "neighbours": {"Co": "8 Al at 2.49 Å and 2 Rh at 2.87 Å", "Rh1": "8 Al (4 at 2.56 and 4 at 2.59 Å), 1 Co at 2.87 Å and 5 Rh (4 at 2.96 and 1 at 2.99 Å)", "Rh2": "8 Al (4 at 2.57 and 4 at 2.58 Å) and 6 Rh (4 at 2.96 and 2 at 2.99 Å)", "Al1": "8 Rh at 2.57 Å and 6 Al (4 at 2.96 and 2 at 3.00 Å)", "Al2": "4 Co at 2.49 Å, 4 Rh at 2.59 Å and 6 Al (1 at 2.69, 4 at 2.96 and 1 at 3.00 Å)", "Al3": "8 Rh (4 at 2.56 and 4 at 2.58 Å) and 6 Al (4 at 2.96 and 2 at 3.00 Å)"}, "shortest_distances_of_other_pairs_Å": {"Co–Co": 2.96}, "lowest_mixture_of_other_formulas": [{"formula": "RhAl", "space_group": "Pm-3m", "share_of_atoms": 0.8, "formation_energy_eV_per_atom": -1.167, "structure_is_from": "the Materials Project"}, {"formula": "CoAl", "space_group": "Pm-3m", "share_of_atoms": 0.2, "formation_energy_eV_per_atom": -0.537, "structure_is_from": "the Materials Project"}], "energy_above_that_mixture_meV_per_atom": 2}, "structure": {"cell": {"a": 2.959, "c": 14.687}, "sites": [["Co", "1a", 0, 0, 0], ["Rh", "2g", 0, 0, 0.1951], ["Rh", "2g", 0, 0, 0.3984], ["Al", "1d", 0.5, 0.5, 0.5], ["Al", "2h", 0.5, 0.5, 0.0915], ["Al", "2h", 0.5, 0.5, 0.2956]], "relaxed_in": "r²SCAN", "before_relaxation": {"source": "a calculated one from the Alexandria database", "space_group": "P4/mmm", "cell": {"a": 2.978, "c": 14.849}, "sites": [["Co", "1a", 0, 0, 0], ["Rh", "2g", 0, 0, 0.195], ["Rh", "2g", 0, 0, 0.3983], ["Al", "1d", 0.5, 0.5, 0.5], ["Al", "2h", 0.5, 0.5, 0.0917], ["Al", "2h", 0.5, 0.5, 0.2958]]}}, "notes_on_the_results": {"notes": ["The relaxed crystal is itself among the listed phases, one from Alexandria.", "The magnetic order is undecided, since the lowest states are too close to rank with confidence.", "Its electrons could fill whole bands, but these overlap the next by at least 1.88 eV."]}, "run_times": {"relaxation_and_ground_state": ["The learned potential PET-OMat, first guess at the structure, which DFT may not use (10 atoms): 10 s on 4 vCPUs (AMD EPYC).", "r²SCAN single point (10 atoms, 64 k-points, spin-polarised): 8 s on 4 vCPUs (AMD EPYC).", "r²SCAN relaxation, 5 runs (spin-polarised): from 13 s (10 atoms, 324 k-points, 5 steps) to 56 s (40 atoms, 98 k-points, 5 steps) on 16 vCPUs (AMD EPYC), summing to 2.1 min.", "r²SCAN single point, 7 runs (10 atoms): from 9 s (507 k-points, light settings) to 27 s (676 k-points, spin-polarised) on 4 vCPUs (AMD EPYC), summing to 1.9 min.", "r²SCAN single point, 12 runs (spin-polarised): from 10 s (20 atoms, 196 k-points, light settings) to 86 s (40 atoms, 242 k-points) on 16 vCPUs (AMD EPYC), summing to 6.3 min.", "r²SCAN single point with band energies (10 atoms, 968 k-points, bands at 175 k-points, spin-polarised): 18 s on 16 vCPUs (AMD EPYC).", "Together these used 2.5 vCPU-hours."]}}